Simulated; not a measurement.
{"material": "amorphous Zr₄₀Hf₃₉Al₂₁ oxynitride with 7% N", "nominal_atomic_percent": {"Al": 7.42, "Hf": 13.78, "N": 4.53, "O": 60.15, "Zr": 14.13}, "how_its_cells_were_made": "The learned potential PET-MAD-S 1.6 cooled 6 melts of about 100 atoms (starting temperature 4100 to 4500 K) at 91 to 99 K/ps, with its pressure corrected to DFT's, to 45% of their starting temperature, and then to 300 K in a few ps. VASP, in r²SCAN+rVV10 without spin, then relaxed each glass's atoms and volume at 0 K. Springs kept the hot anions from pairing. So fast a quench leaves more disorder than a real glass has, and the composition may really crystallise or unmix.", "cell": "Number 4 of 6. One cell's values scatter about the glass's.", "atoms_in_the_cell": {"Al": 8, "Hf": 14, "N": 4, "O": 62, "Zr": 14}, "structure": {"method": "A learned potential's quench, last relaxed in r²SCAN+rVV10 by our DFT code.", "cubic_cell_side_angstrom": 10.682, "positions_angstrom": {"Al": [[1.37, 9.65, 10.57], [9.59, 7.19, 9.27], [2.85, 8.03, 5.3], [5.2, 6.01, 7.51], [1.48, 5.58, 0.08], [9.54, 9.8, 9.06], [5.11, 4.22, 4.85], [4.18, 4.65, 10.18]], "Hf": [[2.68, 4.01, 7.38], [3.08, 10.39, 8.39], [8.06, 3.58, 5.24], [0.17, 6.16, 5.01], [0.61, 2.48, 10.56], [6.63, 3.94, 2.09], [1.21, 8.5, 2.7], [3.11, 5.92, 2.56], [8.42, 8.88, 0.81], [9.56, 0.88, 2.83], [1.44, 3.26, 4.41], [5.95, 7.23, 2.88], [8.0, 2.17, 10.43], [5.65, 9.01, 5.73]], "N": [[9.61, 0.01, 7.49], [8.29, 4.11, 0.72], [2.32, 9.53, 1.4], [6.42, 4.96, 6.14]], "O": [[8.3, 0.02, 10.19], [6.42, 8.87, 0.37], [9.86, 1.65, 1.02], [3.0, 4.08, 3.42], [2.8, 1.69, 3.83], [9.21, 5.17, 5.77], [0.32, 4.34, 0.66], [1.54, 0.03, 6.95], [2.2, 2.07, 0.95], [1.81, 2.34, 6.22], [9.69, 2.21, 9.21], [1.44, 0.45, 9.55], [7.13, 1.93, 1.64], [7.06, 3.6, 9.12], [5.05, 3.56, 0.79], [4.17, 3.48, 6.14], [0.19, 1.98, 3.69], [6.34, 1.26, 9.36], [2.05, 6.94, 3.99], [9.52, 2.45, 6.21], [9.45, 7.77, 5.73], [4.9, 0.15, 4.89], [2.98, 4.83, 0.88], [8.14, 4.56, 3.38], [2.63, 5.47, 9.32], [8.1, 1.68, 4.13], [8.45, 6.1, 8.4], [7.88, 7.67, 2.36], [7.23, 9.99, 4.8], [5.59, 9.28, 2.85], [1.9, 9.46, 4.56], [4.12, 3.49, 8.81], [1.34, 4.8, 5.97], [10.37, 9.17, 10.53], [8.26, 8.53, 9.24], [4.68, 0.76, 1.89], [10.15, 7.15, 3.34], [5.7, 2.91, 3.72], [6.07, 7.53, 7.25], [10.55, 8.33, 8.14], [3.62, 9.16, 6.7], [2.31, 8.63, 9.35], [7.94, 10.26, 2.39], [6.7, 10.15, 7.23], [10.19, 9.54, 2.44], [4.21, 7.42, 1.78], [4.46, 7.77, 4.67], [1.41, 6.75, 1.47], [0.43, 6.32, 9.47], [5.39, 5.73, 9.3], [4.08, 1.1, 7.43], [5.1, 5.42, 3.49], [1.34, 3.1, 8.68], [6.93, 2.22, 6.38], [8.99, 6.77, 0.3], [1.38, 7.54, 6.28], [6.41, 5.86, 1.27], [0.24, 4.73, 3.52], [4.51, 10.02, 9.78], [7.03, 7.53, 4.75], [3.49, 6.06, 7.09], [9.74, 10.3, 4.84]], "Zr": [[7.81, 6.52, 6.48], [0.13, 9.35, 6.32], [8.16, 0.6, 6.1], [3.05, 0.6, 5.44], [4.39, 9.48, 1.19], [6.54, 9.92, 9.25], [6.3, 0.62, 3.21], [7.35, 5.44, 10.1], [5.66, 2.52, 7.94], [9.59, 5.31, 1.92], [0.17, 1.77, 7.53], [1.86, 7.09, 8.25], [3.67, 2.53, 2.05], [8.67, 8.65, 3.93]]}}, "density": {"method": "The volume that VASP's r²SCAN+rVV10 gave after the learned potential's quench.", "known_error": "It was 4% from the measured density (root mean square) in 45 oxide glasses and dense films.", "g_per_cm3": 6.87}, "thermal_conductivity": {"method": "Calculated by the harmonic theory of Allen and Feldman, in r²SCAN+rVV10 without spin, by our plane-wave PAW DFT code. That relaxed the cell's atoms again at its volume, to 0.003 eV/Å, and found its force constants by perturbation theory, at 500 eV and Γ. They were interpolated to 4×4×4 wavevectors, with the long-ranged forces of the Born charges. A mode's diffusivity sums its couplings to the others by the heat flux, and we gave that sum's delta function a Gaussian's standard deviation of 1.2 meV, which is four spacings of the lower half of the modes. The modes have Bose–Einstein statistics, and the structure is frozen at every temperature. Anharmonicity, the long free paths of sound waves, any electrons' heat and a film's interfaces are left out.", "known_error": "It usually reads low, and it failed its check on films. For about 55 bulk oxide glasses at room temperature, it gave a median 0.8 of the measured value, and 0.65 to 1.1 for eight in ten. About a quarter of those were measured as diffusivities, which we multiplied by our own heat capacities. For 19 oxide and nitride films the median was 0.8 too, but that range was 0.5 to 1.6, and it predicted the changes between one laboratory's films no better than assuming none. In–Zn and In–Ga–Zn oxides read 0.45 to 0.75, and no oxide of Hf or Zr could be checked. Other temperatures are nearly unchecked, and the cold values can be much lower still, as Si₃N₄'s was at 100 K.", "at_300_k_w_per_m_k": 0.959, "along_x_y_and_z_at_300_k_w_per_m_k": [1.0, 0.908, 0.966], "by_temperature_w_per_m_k": {"100 K": 0.435, "150 K": 0.626, "200 K": 0.772, "250 K": 0.88, "300 K": 0.959, "400 K": 1.06, "500 K": 1.11, "600 K": 1.15}}, "dielectric_response": {"method": "Perturbation theory in r²SCAN+rVV10 by our DFT code, on a shifted 2×2×2 mesh, with the ions' part from the harmonic modes at Γ. One soft mode can dominate that part in a cell.", "known_error": "These weren't themselves checked against measurements. In 356 oxide cells both constants were a median 2% above those of a method in VASP, whose static constant erred by about 25% against measured oxides. That one was 1.6 to 1.8 times too high for five of nine films with much La or Zr, and only 0.4 to 0.6 of the four highest measured constants, those of Nb₂O₅, SrTa₂O₆, LaLuO₃ and a bismuth borate.", "electronic_dielectric_constant": 4.46, "static_dielectric_constant": 20.6, "mean_born_charges_e": {"Al": 3.01, "Hf": 5.01, "N": -2.91, "O": -2.47, "Zr": 5.03}}, "run_times": ["r²SCAN+rVV10 relaxation, perturbation theory with a field and Allen–Feldman sums in our DFT code (102 atoms): 649 s on 16 vCPUs (AMD EPYC)."]}